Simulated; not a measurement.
{"title": "The residual resistivity of amorphous MoSi2", "composition, at.%": {"Mo": 33.3, "Si": 66.7}, "the perfect crystal": "MoSi2 (C11b), I4/mmm (139)", "series": ["The residual resistivity of amorphous Mo–Si", "The residual resistivity of MoSi2 (C11b) as it loses its order", "The residual resistivity of amorphous silicides"], "method": "The Kubo–Greenwood formula, summed by our own script on the levels and velocities of plane-wave PAW DFT in VASP 6.6.1, in r²SCAN, PBEsol and LDA, all on structures that PBEsol relaxed at 400 eV on 2×2×2 k-points. Each method has one self-consistent run on each cell, on 8 other inequivalent k-points, at 400 eV, with a Gaussian smearing of 0.1 eV and the PBE PAW datasets Si and Mo. The runs have no spin, and no moments were tried. A periodic cell conducts perfectly by itself, so each one's conductivity, as a mean over directions, was summed with an added scattering rate η of 0.1 to 0.5 eV (a Lorentzian's half width), and fitted to 1/(ρ + aη) + cη. The result is the cells' mean ρ, and the extrapolation is our own. The atoms are at rest, so it leaves out phonons, as well as grain boundaries, surfaces, spin–orbit coupling and localisation beyond the cell.", "structures found by": "Three glasses of 141 atoms in a cube were quenched on the learned potential PET-MAD-XS, which has no spin, with every mass set to 40 u. Each random packing was held at 4200 K for 4 ps, cooled to 1260 K at a fixed volume, in 20 ps, and then further at zero pressure. The learned potential PET-MAD relaxed its atoms, and PBEsol then relaxed those and its volume. That is a far faster quench than any real one, and a deposited film may be less dense, differently ordered, partly crystalline or of several phases.", "our tests": "We haven't tested the size of the glass's cell, or the speed of its quench.", "lab check": "This method missed its lab check on glasses. r²SCAN (or PBEsol, for one with moments) was off by a factor of 1.5 on average, where our limit for passing is 1.35, against the measured resistivities of 14 amorphous alloys of transition metals with Si, Al or N. It was too low for 12 of them, and sevenfold too low for the richest in Si. It also put two of Ti with Si in the wrong order, among three pairs that differ only in composition. All were of two elements, only one had N, and none had Cu, Ru, Rh, Ir, B, C, O or two transition metals.", "doubts": ["In our lab check, glasses with 65% of Si or more came out too low, by up to sevenfold.", "Some of these results are doubtful; see the notes after them."], "results": {"r²SCAN": {"the residual resistivity, in µΩ·cm": 432, "the same from each cell alone, µΩ·cm": [407, 405, 486], "the same from η of 0.2 to 0.6 eV, µΩ·cm": 417, "states at the Fermi level, per eV and atom": 0.35, "the perfect crystal's states there": 0.068, "energy over the perfect crystal, eV per atom": 0.444}, "PBEsol": {"the residual resistivity, in µΩ·cm": 388, "the same from each cell alone, µΩ·cm": [368, 366, 430], "the same from η of 0.2 to 0.6 eV, µΩ·cm": 375, "states at the Fermi level, per eV and atom": 0.39, "the perfect crystal's states there": 0.081, "energy over the perfect crystal, eV per atom": 0.443}, "LDA": {"the residual resistivity, in µΩ·cm": 384, "the same from each cell alone, µΩ·cm": [363, 362, 426], "the same from η of 0.2 to 0.6 eV, µΩ·cm": 372, "states at the Fermi level, per eV and atom": 0.39, "the perfect crystal's states there": 0.082, "energy over the perfect crystal, eV per atom": 0.439}}, "the methods' range, as % of their mean": 12, "each element's rough share of the states at the Fermi level within the atoms' spheres, in r²SCAN, %": {"Mo": 85, "Si": 15}, "the relaxed cells, in PBEsol": {"density, g/cm³": 5.84, "the perfect crystal's density, g/cm³": 6.35, "swelling over the perfect crystal with as many atoms, % by volume (unsure by 0.5 points or more)": 8.7, "shortest and typical distance from an atom of the first element to the nearest of the second, Å": {"Mo–Mo": [2.72, 3.03], "Mo–Si": [2.34, 2.45], "Si–Si": [2.25, 2.45]}}, "the first cell": {"vectors, Å": [[12.656, 0.0, 0.0], [0.0, 12.656, 0.0], [0.0, 0.0, 12.656]], "atoms, Å": [["Si", 8.08, 3.11, 0.14], ["Si", 7.59, 8.62, 4.7], ["Si", 2.71, 10.19, 0.7], ["Si", 10.34, 8.86, 1.83], ["Si", 0.22, 10.13, 0.2], ["Si", 5.37, 9.55, 12.2], ["Si", 3.48, 4.9, 11.68], ["Si", 2.28, 4.89, 9.3], ["Si", 9.44, 2.42, 9.08], ["Si", 8.89, 1.25, 6.97], ["Si", 2.74, 2.24, 7.22], ["Si", 11.3, 5.57, 0.17], ["Si", 8.27, 2.31, 2.51], ["Si", 1.83, 4.38, 6.88], ["Si", 9.95, 11.86, 3.53], ["Si", 11.73, 8.38, 8.05], ["Si", 5.96, 6.97, 9.44], ["Si", 8.85, 4.62, 4.28], ["Si", 5.57, 4.39, 2.63], ["Si", 2.67, 8.99, 11.06], ["Si", 1.89, 6.3, 3.19], ["Si", 3.34, 10.05, 5.27], ["Si", 4.69, 6.43, 1.44], ["Si", 12.47, 12.31, 5.17], ["Si", 2.54, 0.78, 4.89], ["Si", 11.49, 3.0, 0.32], ["Si", 9.93, 0.74, 12.34], ["Si", 1.74, 11.29, 3.72], ["Si", 8.61, 12.29, 1.5], ["Si", 3.55, 7.09, 9.52], ["Si", 4.07, 8.48, 3.36], ["Si", 12.52, 6.04, 7.51], ["Si", 11.14, 6.14, 3.39], ["Si", 11.48, 1.87, 10.53], ["Si", 5.87, 2.21, 1.5], ["Si", 8.0, 10.1, 12.62], ["Si", 10.53, 5.92, 5.92], ["Si", 2.09, 0.04, 1.01], ["Si", 9.37, 6.88, 0.78], ["Si", 6.91, 3.55, 10.79], ["Si", 5.4, 10.08, 7.1], ["Si", 12.16, 10.87, 8.2], ["Si", 7.39, 5.57, 1.66], ["Si", 0.21, 7.84, 4.57], ["Si", 8.44, 11.54, 7.54], ["Si", 4.11, 12.11, 7.21], ["Si", 2.36, 10.45, 8.88], ["Si", 1.27, 3.33, 3.86], ["Si", 6.72, 0.44, 0.01], ["Si", 1.31, 7.7, 8.66], ["Si", 12.2, 9.87, 3.39], ["Si", 4.02, 5.64, 4.43], ["Si", 5.89, 10.07, 1.9], ["Si", 11.22, 4.12, 8.71], ["Si", 3.8, 5.83, 7.47], ["Si", 0.38, 0.48, 8.16], ["Si", 11.38, 3.58, 5.53], ["Si", 12.63, 7.3, 1.85], ["Si", 1.55, 2.44, 1.55], ["Si", 8.13, 0.98, 4.59], ["Si", 12.47, 4.62, 10.7], ["Si", 5.54, 7.77, 5.96], ["Si", 3.77, 2.26, 0.12], ["Si", 11.22, 3.07, 3.23], ["Si", 8.06, 7.71, 8.36], ["Si", 1.3, 9.11, 6.39], ["Si", 11.36, 2.05, 7.45], ["Si", 2.26, 6.8, 5.65], ["Si", 11.98, 11.78, 2.08], ["Si", 8.39, 4.73, 9.1], ["Si", 9.42, 6.75, 10.94], ["Si", 7.05, 6.19, 11.8], ["Si", 6.76, 0.24, 9.07], ["Si", 3.12, 2.77, 10.25], ["Si", 6.48, 5.15, 7.48], ["Si", 11.76, 11.73, 10.81], ["Si", 1.62, 5.69, 0.63], ["Si", 3.79, 3.14, 4.27], ["Si", 7.88, 11.3, 4.99], ["Si", 11.82, 7.03, 10.24], ["Si", 9.64, 8.38, 6.57], ["Si", 7.09, 10.11, 8.9], ["Si", 1.24, 1.24, 10.82], ["Si", 4.99, 0.19, 4.62], ["Si", 4.17, 11.75, 10.45], ["Si", 9.09, 11.62, 10.66], ["Si", 10.09, 8.97, 4.17], ["Si", 7.15, 2.81, 6.11], ["Si", 10.39, 11.8, 6.29], ["Si", 4.81, 1.65, 8.14], ["Si", 2.74, 7.78, 0.57], ["Si", 4.05, 11.37, 2.83], ["Si", 9.9, 9.29, 11.14], ["Si", 6.39, 4.9, 4.91], ["Mo", 1.78, 11.39, 11.31], ["Mo", 7.45, 8.42, 10.7], ["Mo", 11.66, 9.72, 5.94], ["Mo", 0.8, 2.94, 9.0], ["Mo", 4.7, 7.18, 11.71], ["Mo", 6.21, 2.37, 4.01], ["Mo", 0.13, 9.4, 10.21], ["Mo", 9.69, 4.36, 1.74], ["Mo", 4.79, 9.28, 9.57], ["Mo", 1.44, 3.53, 12.1], ["Mo", 5.98, 6.98, 3.6], ["Mo", 10.15, 6.33, 8.49], ["Mo", 10.59, 1.27, 4.94], ["Mo", 7.96, 6.61, 6.1], ["Mo", 6.53, 11.35, 10.96], ["Mo", 1.71, 11.57, 6.55], ["Mo", 5.23, 1.57, 10.79], ["Mo", 5.68, 10.26, 4.47], ["Mo", 0.27, 5.38, 5.14], ["Mo", 9.95, 4.15, 11.03], ["Mo", 6.98, 7.96, 0.95], ["Mo", 0.66, 0.85, 3.11], ["Mo", 6.52, 0.18, 6.58], ["Mo", 4.43, 11.9, 0.42], ["Mo", 5.61, 4.32, 0.06], ["Mo", 8.17, 1.38, 10.82], ["Mo", 3.12, 4.34, 2.12], ["Mo", 10.45, 0.06, 8.76], ["Mo", 2.73, 0.45, 9.02], ["Mo", 12.51, 0.69, 0.06], ["Mo", 4.66, 3.8, 6.48], ["Mo", 1.55, 6.67, 11.03], ["Mo", 3.36, 8.31, 7.33], ["Mo", 8.29, 10.13, 2.78], ["Mo", 0.7, 2.03, 5.95], ["Mo", 3.7, 1.26, 2.63], ["Mo", 8.87, 7.06, 3.18], ["Mo", 10.46, 1.13, 2.0], ["Mo", 0.1, 4.69, 2.13], ["Mo", 6.41, 12.55, 2.48], ["Mo", 6.93, 2.79, 8.46], ["Mo", 4.93, 4.69, 9.56], ["Mo", 10.41, 10.98, 0.31], ["Mo", 11.54, 8.05, 12.43], ["Mo", 9.69, 9.68, 8.71], ["Mo", 9.32, 3.88, 6.78], ["Mo", 1.78, 8.85, 2.64]]}, "notes_on_the_results": {"doubts": ["Above about 300 µΩ·cm, localisation and the functionals' too small gaps matter, so the true value may be far higher."]}, "run_times": ["melting and quenching, on the learned potential PET-MAD-XS, 3 runs (141 atoms): 1,103 to 1,115 s each on 4 vCPUs (Intel Xeon).", "relaxations with the learned potential PET-MAD, and not DFT, 4 runs (141 to 189 atoms): 72 to 212 s each on 4 vCPUs (AMD EPYC, Intel Xeon).", "PBEsol relaxation, in VASP, 9 runs (141 to 189 atoms): 114 to 1,580 s each on 32 vCPUs (AMD EPYC, Intel Xeon).", "r²SCAN single point with optical matrix elements, in VASP, 6 runs (141 to 189 atoms): 680 to 1,293 s each on 32 vCPUs (AMD EPYC, Intel Xeon).", "PBEsol single point with optical matrix elements, in VASP, 6 runs (141 to 189 atoms): 440 to 986 s each on 32 vCPUs (AMD EPYC, Intel Xeon).", "LDA single point with optical matrix elements, in VASP, 6 runs (141 to 189 atoms): 400 to 1,080 s each on 32 vCPUs (AMD EPYC, Intel Xeon)."]}